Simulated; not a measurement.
{"formula": "Ba2SeS", "space_group": "I4_1/amd", "property": "effective masses", "method": {"name": "r²SCAN+rVV10 without spin–orbit coupling or phonons, as the bare bands' conductivity masses, averaged over each edge's carriers at 300 K", "program": "The DFT code and BoltzTraP2 26.3.1", "known_error": "In our tests against HSE06 with spin–orbit coupling, r²SCAN's mean masses were 8% off for the electrons of 12 semiconductors and 13% off for the holes of nine, which were mostly too light."}, "notes": ["A carrier's mass is the harmonic mean over directions.", "The distance to the next band is the least at one k-point, among the states within 0.1 eV of the edge.", "Spin–orbit coupling splits a degenerate valence top, and can make the holes' density-of-states mass lighter.", "The remaining notes are on the crystal's structure and ground state.", "The gap in r²SCAN+rVV10 is typically 20 to 30% too narrow, by our tests."], "structure": {"origin_choice": 2, "cell": {"a": 6.506, "c": 12.989}, "sites": [["Ba", "8e", 0, 0.25, 0.1301], ["Se", "4a", 0, 0.75, 0.125], ["S", "4b", 0, 0.25, 0.375]], "relaxed_in": "r²SCAN+rVV10", "starting_structure": "a calculated one from the Alexandria database"}, "values": {"electron_mass_mₑ": 0.43, "electron_masses_by_direction_mₑ": {"in the ab plane": 0.41, "along c": 0.48}, "electron_density_of_states_mass_mₑ": 0.88, "effective_density_of_conduction_states_at_300_K_per_cm3": 2.1e+19, "conduction_bottom_at": "Γ", "distance_to_the_next_conduction_band_eV": 0.0, "hole_mass_mₑ": 0.84, "hole_masses_by_direction_mₑ": {"in the ab plane": 0.71, "along c": 1.3}, "hole_density_of_states_mass_mₑ": 2.8, "effective_density_of_valence_states_at_300_K_per_cm3": 1.2e+20, "valence_top_at": "Γ", "distance_to_the_next_valence_band_eV": 0.0}, "ground_state": {"method": "r²SCAN+rVV10", "program": "dft", "energy_above_hull_meV_per_atom": 7, "magnetic_order": "none"}, "notes_on_the_results": {"notes": ["Two bands meet at the valence top, to within 5 meV."]}, "run_times": {"this_property": ["r²SCAN+rVV10 single point with band energies, 2 runs (8 atoms, 32 k-points): 7 s (bands at 1 k-point) and 10 s (bands at 27 k-points) on 4 vCPUs (AMD EPYC).", "r²SCAN+rVV10 single point with band energies, 5 runs (8 atoms, 32 k-points): from 11 s (bands at 133 k-points) to 14 s (bands at 320 k-points) on 16 vCPUs (AMD EPYC), summing to 63 s.", "BoltzTraP2, band interpolation and Boltzmann transport (8 atoms, 11 bands, 632 irreducible k-points): 16 s on 4 vCPUs (AMD EPYC).", "Together these used 19 vCPU-minutes."]}}